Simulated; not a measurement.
{"formula": "SrGeAs2", "space_group": "I-42d", "property": "relaxed structure and formation energy", "method": {"name": "r²SCAN+rVV10", "program": "dft"}, "notes": ["A learned potential took the relaxation's first steps, and DFT finished it. No distortion of lower symmetry was looked for, except any that an order of spins or orbitals brings, so the crystal may be unstable against one.", "The hull is built from a list of measured and predicted phases of these elements, in the same method. Most of those were relaxed by a learned potential and then loosely by DFT, which in a few left the potential's cell as it was.", "Our list of phases has no other structure of this formula, so none was compared."], "caution": "Some of these results are doubtful; see the notes after them.", "structure": {"cell": {"a": 7.201, "c": 8.122}, "sites": [["Sr", "4a", 0, 0, 0], ["Ge", "4b", 0, 0, 0.5], ["As", "8d", 0.3276, 0.25, 0.125]], "relaxed_in": "r²SCAN+rVV10", "before_relaxation": {"source": "a calculated one from the Alexandria database", "space_group": "I-42d", "cell": {"a": 7.28, "c": 8.315}, "sites": [["Sr", "4a", 0, 0, 0], ["Ge", "4b", 0, 0, 0.5], ["As", "8d", 0.3263, 0.25, 0.125]]}}, "values": {"formation_energy_eV_per_atom": -0.666, "energy_above_hull_meV_per_atom": 75, "cohesive_energy_eV_per_atom": 3.7, "band_gap_eV": 0.43, "gap_is_direct": false, "least_direct_gap_eV": 0.9, "density_g_per_cm3": 4.89, "volume_Å3_per_atom": 26.32, "magnetic_order": "none", "dimensions_of_bonding": 3, "is_polar": false, "nearest_neighbours_Å": {"Ge–As": 2.41, "Sr–As": 3.14}, "neighbours": {"Sr": "8 As (4 at 3.14 and 4 at 3.75 Å)", "Ge": "4 As at 2.41 Å [GeAs₄, with angles of 100 and 130°]", "As": "2 Ge at 2.41 Å (118° apart) and 4 Sr (2 at 3.14 and 2 at 3.75 Å)"}, "lowest_mixture_of_other_formulas": [{"formula": "Sr3Ge2As4", "space_group": "P2_1/c", "share_of_atoms": 0.643, "formation_energy_eV_per_atom": -0.968, "structure_is_from": "the Materials Project"}, {"formula": "GeAs", "space_group": "C2/m", "share_of_atoms": 0.214, "formation_energy_eV_per_atom": -0.056, "structure_is_from": "the Materials Project"}, {"formula": "SrAs3", "space_group": "C2/m", "share_of_atoms": 0.143, "formation_energy_eV_per_atom": -0.746, "structure_is_from": "the Materials Project"}], "energy_above_that_mixture_meV_per_atom": 75}, "notes_on_the_results": {"notes": ["With a gap as narrow as this crystal's, r²SCAN+rVV10 can put the wrong valley lowest, as it does in Ge.", "In a separate calculation of its elastic constants at 0 K, a strain lowered the structure's energy, so it came out mechanically unstable. These values are for it undistorted.", "Through its 8 As, Sr shares faces with 4 Sr, edges with 6 Ge, and corners with 12 Sr and 4 Ge. Through its 4 As, Ge shares edges with 6 Sr, and corners with 4 Sr and 4 Ge (Ge–As–Ge 118°).", "The formation energy is relative to fcc Sr (ferromagnetic in r²SCAN+rVV10, unlike the real metal; the moments lower that metal by about 8 meV per Sr atom), diamond Ge and grey As.", "The relaxed crystal is itself among the listed phases, one built by analogy.", "No moments survive from a start with parallel spins.", "The band gap is indirect, from Γ to a point near k = (0.67, 0, 0). The least direct gap lies at Γ. Here k is in the reciprocal axes of the conventional cell.", "In r²SCAN+rVV10, a gap as narrow as this crystal's is often half the real one, or less."], "on_the_method": {"known_error": "On compounds with a large volume per atom in our tests, it missed measured formation enthalpies by 0.06 eV per atom and volumes by 1.7% on average. Its competing phases and elements may have used any of our builds. Put on one zero, their energies agreed within 0.13 meV per atom in nine of ten, but about one magnetic run in fifty ended in another state."}}, "run_times": {"relaxation_and_ground_state": ["The learned potential PET-MAD, first guess at the structure, which DFT may not use (8 atoms): 17 s on 4 vCPUs (AMD EPYC).", "r²SCAN+rVV10 single point, 2 runs (8 atoms): 12 s (192 k-points) and 13 s (75 k-points, spin-polarised) on 4 vCPUs (AMD EPYC).", "r²SCAN+rVV10 relaxation (8 atoms, 5×5×5 k-mesh, 5 steps): 13 s on 4 vCPUs (AMD EPYC).", "r²SCAN+rVV10 single point with band energies, 3 runs (8 atoms, 5×5×5 k-mesh): from 11 s (bands at 15 k-points) to 24 s (bands at 59 k-points) on 4 vCPUs (AMD EPYC), summing to 47 s.", "Together these used 6.8 vCPU-minutes."]}}